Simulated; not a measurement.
{"formula": "LaNiRhGa", "space_group": "R3m", "property": "plasma frequency and Fermi velocity", "method": {"name": "r²SCAN", "program": "The DFT code and BoltzTraP2 26.3.1", "known_error": "In our tests on 28 metals, its plasma frequencies missed the measured ones by 13% in the median and were mostly too high, most of all in the magnets Fe and FeSn, at 1.7 and 2.6 times the measured."}, "notes": ["BoltzTraP2 interpolated the bands from 2236 irreducible k-points. The sums over the Fermi surface are at 300 K, without spin–orbit coupling. The plasma frequency is Drude's, unscreened. All electrons are taken to have one mean free path λ, which isn't calculated. Correlations that make electrons heavier are left out."], "values": {"plasma_frequency_eV": 3.86, "rms_fermi_velocity_1e5_m_per_s": 4.55, "resistivity_times_mean_free_path_1e-16_ohm_m2": 16.3, "lowest_plasma_frequency_eV": 2.93, "highest_plasma_frequency_eV": 4.25, "resistivity_times_mean_free_path_along_best_axis_1e-16_ohm_m2": 14.1, "resistivity_times_mean_free_path_along_worst_axis_1e-16_ohm_m2": 23.7}, "structure": {"cell": {"a": 4.262, "c": 14.633}, "sites": [["La", "3a", 0, 0, 0], ["Ni", "3a", 0, 0, 0.1937], ["Rh", "3a", 0, 0, 0.7971], ["Ga", "3a", 0, 0, 0.498]], "relaxed_in": "r²SCAN", "starting_structure": "a calculated one from the Alexandria database"}, "ground_state": {"method": "r²SCAN", "program": "dft", "energy_above_hull_meV_per_atom": 49, "magnetic_order": "none"}, "notes_on_the_results": {"notes": ["The plasma frequency is 4.25 eV in the ab plane and 2.93 along c, with a root mean square of 3.86. On their own k-mesh, these sums have 0.53 states per eV and atom at the Fermi level.", "The resistivity times λ is 14.1 × 10⁻¹⁶ Ω m² in the ab plane and 23.7 along c, with a harmonic mean of 16.3."]}, "run_times": {"this_property": ["r²SCAN single point with band energies, 5 runs (4 atoms, 675 k-points): from 16 s (bands at 146 k-points) to 23 s (bands at 320 k-points) on 4 vCPUs (AMD EPYC), summing to 1.7 min.", "r²SCAN single point with band energies, 2 runs (4 atoms, 675 k-points): 11 s (bands at 786 k-points) and 20 s (bands at 2,236 k-points) on 16 vCPUs (AMD EPYC).", "BoltzTraP2, band interpolation and Boltzmann transport, 4 runs (4 atoms, 3 bands): from 5 s (299 irreducible k-points) to 30 s (2,236 irreducible k-points) on 4 vCPUs (Intel Xeon), summing to 48 s.", "Together these used 18 vCPU-minutes."]}}